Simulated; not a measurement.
{"material": "amorphous Sb₄₃Te₅₇", "family": "infrared chalcogenide glasses", "design": {"base": "Te", "second": "Sb", "second_percent": 43, "third": null, "third_percent": 0, "fourth": null, "fourth_percent": 0}, "nominal_atomic_percent": {"Sb": 43.0, "Te": 57.0}, "method": "One cell of this glass, which learned potentials quenched from the melt and DFT then relaxed. One cell's values scatter about the glass's. The melts were cooled under a load, which was chosen to bring six trial glasses near their measured densities. So fast a quench leaves more disorder than a real glass has, and the composition may really crystallise or unmix. The cells were relaxed in r²SCAN+rVV10 at one k-point, without spin, first by VASP and then more tightly by our DFT code, which moved this cell's atoms by up to 0.05 Å. The density, the neighbours, the spectrum and HSE06's levels are our DFT code's, of the cells as it left them. The moduli, the formation energy and any dielectric constant are VASP's, of the cells as VASP had left them. A cell counts as relaxed if no force is over 0.15 eV/Å. A learned potential proposes how the ions follow a strain or a field, and directions in which it slides are pinned. That can leave one cell's modulus a fifth too high. The moduli are Voigt's averages, an upper bound. Neighbours are counted within 0.4 Å of the sum of their covalent radii but not across four-membered rings, and their means are over the atoms. The mean bond length averages each kind of bond's median. The formation energy is from the elements' crystals and molecules, whose runs had their own cutoff and k-meshes, with no correction. The electrons' responses are plain r²SCAN's. The spectrum is our DFT code's, of independent electrons on a 2×2×2 mesh, with the empty bands raised by HSE06's shift. Tauc's line is fitted where α is 100,000 to 400,000 per cm. The index is at 1550 nm, from that spectrum alone. The index leaves out the defects' absorption, below the Tauc gap or under 0.25 eV in r²SCAN. From that cut up to the foot of the range of Tauc's fit, or to 0.2 eV above the cut if that is higher, ε₂ is capped by a curve of Tauc's form, (1 − cut/E)², which is scaled to meet the spectrum there, so that ε₂ falls to zero with no step. That shape is a choice. The cut, and the share of ε₂ that the cap keeps, are the whole glass's. A nearly gapless cell's index can be a fifth from the others'. In plain r²SCAN this cell's gap is 0.30 eV at Γ, but 0.09 eV on the spectrum's mesh, so a gap at Γ overstates its band gap.", "check_against_measurements": {"summary": "Against measurements on chalcogenide films and glasses, this method's mean error, and its root-mean-square error in a change, were: density 3% low and 4% (32 cases, and 1 with no value); Young's modulus 14% low and 20% (32 cases); index 7% high and 11% (18 cases); dielectric constant κ 4% high and 24% (8 cases, and 2 with no value); Tauc gap 22% low and 29% (27 cases). Over amorphous materials of all sorts, they were 1% high and 2% for 50 bond lengths, and 1% high and 13% for 53 coordination numbers. Between like materials the Tauc gap did no better than predicting no change. There were too few cases to judge dielectric constant κ. No formation energy or thermal conductivity was compared. The check didn't have the cap on the spectrum, or our DFT code's relaxation, spectra and levels, so the errors with those are untested.", "properties": {"density": {"bar": "met", "least_change_taken_as_resolved": "10%"}, "Young's modulus": {"bar": "missed, with an error in a change of 20%, against a bar of 13% and 44% for predicting no change", "least_change_taken_as_resolved": "22%"}, "refractive index": {"bar": "missed, with an error in a change of 11%, against a bar of 3.5% and 22% for predicting no change", "least_change_taken_as_resolved": "13%"}, "mean bond length": {"bar": "missed, with an error in a change of 2.7% among films, against a bar of 2% and 22% for predicting no change", "least_change_taken_as_resolved": "4%"}, "mean coordination number": {"bar": "missed, with an error in a change of 13% (15% among films), against a bar of 10% and 69% for predicting no change", "least_change_taken_as_resolved": "17%"}}, "failed": {"Tauc gap, between like materials": "an error in a change of 29%, against a bar of 9% and 24% for predicting no change"}}, "atoms_in_the_cell": {"Sb": 42, "Te": 56}, "density_g_per_cm3": 5.848, "youngs_modulus_gpa": null, "mean_coordination": 2.633, "mean_bond_length_angstrom": 2.88, "formation_energy_ev_per_atom": 0.015, "refractive_index": 4.737, "tauc_gap_ev": 0.732, "bulk_modulus_gpa": null, "shear_modulus_gpa": null, "hse06_gap_between_levels_at_gamma_ev": 0.445, "failures": ["It gave no response to a field. As VASP had left it, its gap in r²SCAN is under 0.25 eV, which is too narrow for a finite field."], "structure_from_the_learned_potential": {"cubic_cell_side_angstrom": 14.903, "positions_angstrom": {"Sb": [[10.686, 14.849, 6.593], [11.044, 7.445, 6.574], [1.221, 13.67, 8.257], [11.714, 3.532, 0.943], [14.849, 12.534, 1.44], [7.202, 11.104, 10.537], [14.708, 6.286, 1.679], [9.192, 4.616, 12.203], [4.969, 10.425, 1.908], [12.926, 4.647, 7.848], [8.263, 9.434, 4.658], [3.043, 3.736, 14.643], [3.442, 7.987, 2.202], [6.483, 1.359, 11.173], [4.405, 11.057, 9.669], [7.592, 14.302, 3.674], [9.306, 2.845, 8.529], [1.996, 8.385, 5.475], [12.458, 0.319, 4.243], [10.119, 9.134, 10.121], [14.789, 7.582, 12.234], [8.458, 5.578, 3.07], [0.435, 11.971, 10.538], [5.866, 7.4, 13.832], [2.485, 0.415, 2.345], [11.272, 13.821, 10.687], [6.856, 12.778, 6.971], [2.508, 10.185, 13.586], [3.728, 3.055, 2.695], [4.489, 1.593, 5.549], [9.538, 11.301, 13.988], [0.563, 1.066, 9.959], [8.374, 0.221, 14.706], [1.345, 12.218, 3.945], [8.11, 2.967, 4.244], [4.959, 6.442, 5.095], [1.84, 4.657, 7.301], [4.829, 4.923, 10.573], [14.176, 9.28, 8.6], [12.139, 4.362, 11.891], [10.115, 7.43, 0.563], [14.615, 3.211, 3.817]], "Te": [[5.482, 7.643, 11.071], [3.767, 6.748, 7.842], [4.142, 13.639, 8.541], [5.799, 5.615, 2.175], [3.296, 2.335, 8.106], [7.711, 12.718, 1.224], [1.396, 10.666, 7.037], [12.425, 7.384, 10.398], [13.997, 7.367, 6.455], [9.195, 1.696, 11.807], [7.53, 9.082, 2.006], [2.853, 12.466, 11.872], [2.829, 7.028, 14.512], [10.934, 8.664, 4.028], [10.371, 3.664, 6.001], [13.78, 11.55, 5.132], [14.544, 9.981, 13.689], [6.116, 3.928, 6.148], [14.72, 0.439, 1.33], [14.297, 2.545, 6.539], [6.164, 1.594, 2.113], [12.235, 2.01, 13.465], [5.327, 12.844, 4.458], [12.081, 12.647, 3.12], [11.569, 11.076, 11.576], [1.549, 8.56, 10.161], [12.72, 5.344, 3.597], [0.254, 4.806, 9.665], [3.064, 1.227, 11.292], [6.205, 14.249, 13.108], [4.608, 9.536, 5.019], [1.51, 0.108, 4.983], [11.368, 10.014, 0.711], [9.351, 12.548, 5.465], [2.364, 4.962, 11.909], [10.427, 1.315, 2.548], [7.082, 0.74, 6.653], [6.698, 9.818, 8.052], [0.216, 3.895, 0.219], [5.704, 10.213, 13.948], [1.745, 5.277, 3.817], [5.971, 3.656, 12.931], [10.857, 13.778, 14.055], [11.97, 2.491, 9.557], [8.324, 13.528, 9.604], [10.906, 10.068, 7.587], [8.869, 7.743, 12.984], [2.108, 1.086, 13.863], [8.71, 5.413, 9.482], [2.776, 12.318, 0.579], [8.997, 4.074, 0.486], [12.586, 13.377, 8.142], [0.957, 9.302, 2.907], [12.491, 6.241, 14.419], [14.125, 14.225, 11.889], [7.741, 6.849, 5.832]]}}, "structure_relaxed_by_dft": {"cubic_cell_side_angstrom": 15.156, "positions_angstrom": {"Sb": [[10.843, 14.984, 6.674], [11.21, 7.752, 6.765], [1.555, 14.183, 8.321], [11.966, 3.642, 1.05], [14.981, 12.629, 1.178], [7.263, 11.392, 10.842], [15.069, 6.17, 1.865], [9.11, 4.865, 12.411], [5.121, 10.67, 1.667], [13.079, 4.67, 8.037], [8.288, 9.544, 4.513], [3.083, 3.783, 14.919], [3.617, 8.285, 2.373], [6.956, 0.55, 10.786], [4.561, 11.245, 9.795], [7.795, 14.506, 3.675], [9.332, 3.081, 8.64], [2.048, 8.618, 5.756], [12.575, 0.343, 4.319], [10.396, 9.499, 10.322], [14.834, 7.614, 12.349], [8.436, 5.586, 3.049], [0.445, 12.518, 10.455], [5.702, 7.35, 14.182], [2.635, 0.249, 2.402], [11.761, 14.164, 10.837], [7.013, 12.936, 6.927], [2.38, 10.208, 13.495], [4.138, 2.912, 2.831], [4.506, 1.694, 5.67], [9.734, 11.562, 14.282], [1.365, 1.425, 9.949], [8.51, 0.123, 14.698], [1.254, 12.189, 3.616], [8.329, 3.03, 4.426], [5.014, 6.608, 5.542], [1.748, 4.934, 7.49], [4.64, 4.833, 11.23], [14.363, 9.458, 8.766], [12.138, 4.497, 12.234], [10.301, 7.554, 0.426], [14.956, 3.143, 4.012]], "Te": [[5.238, 7.621, 11.45], [3.688, 7.01, 8.143], [4.39, 13.823, 8.559], [5.718, 5.481, 2.423], [3.388, 2.685, 8.303], [7.919, 12.863, 1.118], [1.216, 10.909, 7.135], [12.491, 7.523, 10.593], [14.09, 7.564, 6.579], [9.173, 1.747, 12.001], [7.535, 9.007, 1.896], [2.79, 12.627, 11.923], [2.842, 7.196, 14.992], [10.969, 8.693, 4.122], [10.534, 3.875, 6.192], [14.007, 11.904, 5.09], [14.708, 9.975, 13.912], [6.248, 3.998, 6.386], [0.035, 0.297, 1.309], [14.581, 2.636, 6.802], [6.536, 1.606, 2.095], [12.208, 2.124, 13.772], [5.568, 12.943, 4.376], [12.296, 12.965, 3.08], [11.947, 11.408, 11.71], [1.448, 8.694, 10.411], [13.04, 5.346, 3.735], [0.131, 5.032, 9.818], [3.638, 1.121, 11.614], [6.457, 14.149, 13.082], [4.566, 9.739, 5.224], [1.711, 0.64, 5.01], [11.504, 10.197, 0.744], [9.564, 12.698, 5.489], [2.066, 4.768, 12.442], [10.569, 1.466, 2.688], [7.345, 0.669, 6.457], [6.976, 10.059, 8.371], [0.171, 3.738, 0.505], [5.609, 10.269, 14.062], [1.876, 5.159, 3.924], [5.879, 4.086, 13.608], [11.059, 14.035, 14.226], [11.931, 2.694, 9.822], [8.577, 13.622, 9.584], [11.242, 10.398, 7.774], [8.989, 7.837, 13.13], [2.379, 1.06, 14.069], [8.722, 5.608, 9.692], [2.635, 12.236, 0.381], [9.238, 4.29, 0.572], [12.928, 13.803, 8.2], [1.048, 9.406, 3.03], [12.753, 6.328, 14.745], [14.363, 14.554, 12.006], [7.752, 7.132, 5.968]]}}, "structure_as_vasp_had_left_it": {"cubic_cell_side_angstrom": 15.162, "positions_angstrom": {"Sb": [[10.849, 14.999, 6.676], [11.203, 7.755, 6.763], [1.543, 14.155, 8.308], [11.972, 3.641, 1.047], [14.951, 12.642, 1.182], [7.278, 11.404, 10.86], [15.068, 6.184, 1.863], [9.109, 4.86, 12.413], [5.128, 10.698, 1.658], [13.077, 4.68, 8.038], [8.292, 9.559, 4.499], [3.085, 3.786, 14.922], [3.628, 8.301, 2.373], [6.94, 0.552, 10.813], [4.564, 11.248, 9.818], [7.797, 14.513, 3.7], [9.347, 3.053, 8.644], [2.039, 8.608, 5.745], [12.584, 0.352, 4.314], [10.394, 9.494, 10.327], [14.849, 7.622, 12.363], [8.446, 5.601, 3.063], [0.438, 12.501, 10.468], [5.724, 7.352, 14.18], [2.641, 0.256, 2.393], [11.76, 14.178, 10.851], [7.011, 12.933, 6.948], [2.39, 10.214, 13.514], [4.136, 2.938, 2.825], [4.499, 1.712, 5.67], [9.745, 11.562, 14.28], [1.33, 1.396, 9.942], [8.515, 0.12, 14.728], [1.26, 12.2, 3.603], [8.329, 3.027, 4.425], [5.01, 6.61, 5.544], [1.741, 4.911, 7.483], [4.628, 4.837, 11.225], [14.36, 9.455, 8.774], [12.145, 4.498, 12.232], [10.31, 7.555, 0.434], [14.967, 3.143, 4.006]], "Te": [[5.251, 7.626, 11.443], [3.672, 7.013, 8.142], [4.39, 13.824, 8.568], [5.719, 5.502, 2.423], [3.386, 2.66, 8.309], [7.946, 12.857, 1.135], [1.21, 10.91, 7.128], [12.503, 7.522, 10.602], [14.094, 7.555, 6.578], [9.172, 1.752, 12.013], [7.538, 9.004, 1.878], [2.796, 12.632, 11.933], [2.855, 7.193, 14.997], [10.98, 8.703, 4.114], [10.547, 3.87, 6.192], [14.022, 11.906, 5.101], [14.714, 9.999, 13.913], [6.253, 4.008, 6.398], [0.03, 0.309, 1.309], [14.59, 2.639, 6.805], [6.539, 1.614, 2.103], [12.226, 2.118, 13.773], [5.568, 12.928, 4.389], [12.302, 12.97, 3.077], [11.947, 11.409, 11.719], [1.456, 8.703, 10.416], [13.039, 5.344, 3.733], [0.132, 5.027, 9.824], [3.616, 1.113, 11.609], [6.462, 14.14, 13.108], [4.565, 9.742, 5.224], [1.716, 0.638, 5.012], [11.518, 10.204, 0.75], [9.567, 12.7, 5.496], [2.054, 4.779, 12.448], [10.564, 1.466, 2.679], [7.34, 0.67, 6.465], [6.99, 10.07, 8.377], [0.176, 3.739, 0.516], [5.612, 10.275, 14.056], [1.884, 5.175, 3.932], [5.876, 4.076, 13.606], [11.07, 14.044, 14.223], [11.952, 2.685, 9.831], [8.583, 13.641, 9.597], [11.256, 10.406, 7.778], [9.002, 7.848, 13.132], [2.351, 1.061, 14.069], [8.741, 5.594, 9.681], [2.632, 12.252, 0.391], [9.242, 4.313, 0.567], [12.94, 13.821, 8.207], [1.044, 9.411, 3.018], [12.772, 6.333, 14.749], [14.377, 14.562, 12.013], [7.76, 7.142, 5.962]]}}, "notes_on_the_results": {"why_null": "Values of youngs_modulus_gpa, bulk_modulus_gpa and shear_modulus_gpa that aren't known to be sound are left out."}, "run_times": ["melt and quench on a learned NEP in LAMMPS, and an anneal on PET-MAD-S 1.6, 6 runs (98 to 102 atoms): 1,034 to 1,215 s each on 4 vCPUs (AMD EPYC).", "r²SCAN+rVV10 relaxation in our DFT code, 6 runs (98 to 102 atoms): 55 to 194 s each on 8 vCPUs (AMD EPYC).", "r²SCAN optical spectrum and HSE06 levels in our DFT code, 6 runs (98 to 102 atoms): 120 to 310 s each on 16 vCPUs (AMD EPYC, Intel Xeon)."]}